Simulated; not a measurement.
{"formula": "Ba2LaPd9", "space_group": "R-3m", "property": "orbital make-up of the electronic states", "method": {"name": "r²SCAN, with Löwdin's projections of the states", "program": "our DFT code", "known_error": "In our tests on 61 crystals, our DFT code and VASP agreed within 0.05 eV on a centre and 1 point on a share nine times in ten, but another choice of orbitals often changes a share by 10 to 60% of itself, and typically moves a centre by 0.1 eV, or by 0.3 for an early metal's d and 0.7 for a metal's p."}, "notes": ["Our DFT code projects the states on free atoms' orbitals, made orthogonal by Löwdin's method, and our own script averages over energy, so counts and shares are approximate.", "A shell's centre is the mean energy of the middle 80% of its filled states, over all its element's atoms, and its marks are the means around their 10% and 90% points. Its count includes its share of the bonds, so a formally empty shell has one too.", "Energies are from the Fermi level, and states are counted down to −12 eV, or −17 for Ba 5p and La 5d. A shell may have gaps between its marks, so its centre is a mean and needn't be a level. Weight in a distant band can pull a mark far out, and the centre too.", "Densities of states are of both spins, and are converged to about 5%, except beside narrow peaks and in dips. Those at the Fermi level are averaged over about 0.1 eV, so beside a steep edge they take in its tail.", "The rest of the states lies in shells that aren't named, such as most elements' outer s, or in no orbital, as between the atoms. Most metals' empty p shells aren't projected on, so their neighbours' counts and shares take in part of that weight.", "The empty d shell of Ba is projected on for the shares, and not for the counts.", "The d shells of Ba and La are wide enough to take in part of the neighbours' states, so their weight in the filled states and at the Fermi level can be too high.", "The f shell of La is empty in the free atom, so its count is mixed in from other states, and its weight in the filled states and at the Fermi level depends much on the projection.", "These states are calculated without spin–orbit coupling, which would split Ba 5p."], "structure": {"cell": {"a": 5.464, "c": 27.743}, "sites": [["Ba", "6c", 0, 0, 0.1401], ["La", "3a", 0, 0, 0], ["Pd", "3b", 0, 0, 0.5], ["Pd", "6c", 0, 0, 0.3326], ["Pd", "18h", 0.1664, 0.8336, 0.4141]], "relaxed_in": "r²SCAN", "starting_structure": "a calculated one from the Alexandria database"}, "values": {"filled_shells": {"Ba 5p": {"electrons_per_atom": 5.9, "centre_eV": -13.32, "lower_mark_eV": -14.0, "upper_mark_eV": -11.9}, "La 5d": {"electrons_per_atom": 1.8, "centre_eV": -2.61, "lower_mark_eV": -4.2, "upper_mark_eV": -0.7}, "La 4f": {"electrons_per_atom": 0.2, "centre_eV": -1.91, "lower_mark_eV": -3.7, "upper_mark_eV": -0.5}, "Pd 4d": {"electrons_per_atom": 9.4, "centre_eV": -2.41, "lower_mark_eV": -4.0, "upper_mark_eV": -0.8}}, "states_at_the_fermi_level_per_eV_per_atom": 0.45, "mean_states_per_eV_per_atom_in_ranges_from_the_fermi_level": {"−1.5 to 0 eV": 1.36, "−0.3 to 0 eV": 0.86, "0 to 0.3 eV": 0.25, "0 to 1.5 eV": 0.34}, "shares_at_the_fermi_level_percent": {"Pd 4d": 86, "Ba 5d": 3, "La 5d": 3, "the rest": 8}, "states_at_the_fermi_level_per_eV_per_atom_of_its_element": {"Ba 5d": 0.077, "La 5d": 0.14, "La 4f": 0.02, "Pd 4d": 0.52}}, "ground_state": {"method": "r²SCAN", "program": "our DFT code", "energy_above_hull_meV_per_atom": 19, "magnetic_order": "none"}, "notes_on_the_results": {"notes": ["Within 1.5 eV of the Fermi level the density of states, per eV and atom and averaged over about 0.1 eV, is highest (2.57) at the lower end of that range. Within 1.5 eV of the Fermi level it is lowest (0.22) at +0.30 eV."]}, "run_times": {"this_property": ["Our DFT code, r²SCAN single point with density of states, 2 runs (12 atoms, 8×8×8 k-mesh, 14×14×14 k-mesh for the density of states): 47 to 48 s each on 16 vCPUs (AMD EPYC).", "Of these, the runs added for the analysis of the shells (methods run: r²SCAN) used 13 vCPU-minutes.", "Of these, the runs added for the analysis of the Fermi level (methods run: r²SCAN) used 13 vCPU-minutes.", "A calculation may also rest on runs that weren't added for it."]}}